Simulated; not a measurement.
{"formula": "La2MgNiBi", "space_group": "P4/mmm", "property": "relaxed structure and formation energy", "method": {"name": "r²SCAN+rVV10", "program": "our DFT code"}, "notes": ["A learned potential took the relaxation's first steps, and DFT finished it. No distortion of lower symmetry was looked for, except any that an order of spins or orbitals brings, so the crystal may be unstable against one.", "The values with spin–orbit coupling rest on a further run, with no atom moved. All the others leave it out. In our tests on six compounds, our DFT code and VASP differed by 0.01 eV per atom on average in the coupling's effect on the formation energy.", "The hull is built from a list of measured and predicted phases of these elements, in the same method. Most of those were relaxed by a learned potential and then loosely by DFT, which in a few left the potential's cell as it was.", "In our tests the cohesive energies of 22 transition metals missed by 0.4 eV per atom on average, and a compound carries its elements' errors in proportion.", "Without spin–orbit coupling, which lowers free atoms of Tl, Pb, Bi and Po, the cohesive energy is too high.", "The states at the Fermi level are averaged over about 0.1 eV.", "Our list of phases has no other structure of this formula, so none was compared."], "values": {"formation_energy_eV_per_atom": -0.572, "energy_above_hull_meV_per_atom": 81, "cohesive_energy_eV_per_atom": 4.12, "band_gap_eV": 0.0, "states_at_fermi_level_per_eV_per_atom": 0.5, "unenhanced_sommerfeld_coefficient_mJ_per_K2_per_mol_of_atoms": 1.19, "density_g_per_cm3": 6.85, "volume_Å3_per_atom": 27.64, "magnetic_order": "none", "formation_energy_with_spin_orbit_eV_per_atom": -0.56, "band_gap_with_spin_orbit_eV": 0.0, "states_at_fermi_level_with_spin_orbit_per_eV_per_atom": 0.51, "dimensions_of_bonding": 3, "is_polar": false, "nearest_neighbours_Å": {"Mg–Ni": 2.47, "La–Ni": 2.65, "La–Bi": 3.62}, "neighbours": {"La": "2 Ni at 2.65 Å (180° apart), 4 Mg at 3.62 Å, 4 Bi at 3.62 Å and 4 La at 3.74 Å", "Mg": "2 Ni at 2.47 Å (180° apart), 8 La at 3.62 Å and 4 Bi at 3.74 Å", "Ni": "2 Mg at 2.47 Å and 4 La at 2.65 Å", "Bi": "8 La at 3.62 Å and 4 Mg at 3.74 Å [cuboctahedron]"}, "lowest_mixture_of_other_formulas": [{"formula": "La2NiBi", "space_group": "Pnma", "share_of_atoms": 0.326, "formation_energy_eV_per_atom": -0.788, "structure_is_from": "OQMD"}, {"formula": "LaMg3", "space_group": "Fm-3m", "share_of_atoms": 0.267, "formation_energy_eV_per_atom": -0.147, "structure_is_from": "the Materials Project"}, {"formula": "LaBi", "space_group": "Fm-3m", "share_of_atoms": 0.237, "formation_energy_eV_per_atom": -1.305, "structure_is_from": "the Materials Project"}, {"formula": "La7Ni16", "space_group": "I-42m", "share_of_atoms": 0.17, "formation_energy_eV_per_atom": -0.277, "structure_is_from": "the Materials Project"}], "energy_above_that_mixture_meV_per_atom": 81}, "structure": {"cell": {"a": 5.29, "c": 4.937}, "sites": [["La", "2e", 0, 0.5, 0.5], ["Mg", "1a", 0, 0, 0], ["Ni", "1b", 0, 0, 0.5], ["Bi", "1c", 0.5, 0.5, 0]], "relaxed_in": "r²SCAN+rVV10", "before_relaxation": {"source": "a calculated one from the Alexandria database", "space_group": "P4/mmm", "cell": {"a": 5.36, "c": 4.964}, "sites": [["La", "2e", 0, 0.5, 0.5], ["Mg", "1a", 0, 0, 0], ["Ni", "1b", 0, 0, 0.5], ["Bi", "1c", 0.5, 0.5, 0]]}}, "notes_on_the_results": {"notes": ["The formation energy is relative to double hcp La, hcp Mg, ferromagnetic fcc Ni and rhombohedral Bi.", "No lower state came from starting with parallel or opposed spins."], "on_the_method": {"known_error": "On compounds with a large volume per atom in our tests, it missed measured formation enthalpies by 0.06 eV per atom and volumes by 1.7% on average. Its competing phases and elements may have used any of our builds. Put on one zero, their energies agreed within 0.13 meV per atom in nine of ten, but about one magnetic run in fifty ended in another state."}}, "run_times": {"relaxation_and_ground_state": ["The learned potential PET-OMat, first guess at the structure, which DFT may not use (5 atoms): 6 s on 4 vCPUs (Intel Xeon).", "Our DFT code, r²SCAN+rVV10 single point, 10 runs: from 7 s (5 atoms, 72 k-points, spin-polarised) to 28 s (5 atoms, 250 k-points, spin-polarised, light settings) on 4 vCPUs (Intel Xeon), summing to 2.5 min.", "Our DFT code, r²SCAN+rVV10 single point, 2 runs (10 atoms, spin-polarised, light settings): 8 s (5×5×5 k-mesh) and 9 s (128 k-points) on 16 vCPUs.", "Our DFT code, r²SCAN+rVV10 relaxation (5 atoms, 250 k-points, 5 steps): 13 s on 4 vCPUs (Intel Xeon).", "Our DFT code, r²SCAN+rVV10 single point with band energies (5 atoms, 320 k-points, bands at 168 k-points): 18 s on 4 vCPUs (Intel Xeon).", "Our DFT code, r²SCAN+rVV10 single point with density of states (5 atoms, 128 k-points, 1,024-point k-mesh for the density of states): 16 s on 4 vCPUs (Intel Xeon).", "Our DFT code, r²SCAN+rVV10+SOC single point with density of states (5 atoms, 128 k-points, 1,024-point k-mesh for the density of states): 10 s on 16 vCPUs (Intel Xeon).", "Together these used 21 vCPU-minutes."]}}